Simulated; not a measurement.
{"formula": "SrB5O7F3", "space_group": "Cmc2_1", "property": "piezoelectric response", "method": {"name": "r²SCAN, from the Berry phases and stresses of strained cells, the Born charges and the vibrations at Γ, at 0 K", "program": "dft", "known_error": "In our tests of r²SCAN on three crystals like wurtzite, d₃₃ was 2 to 20% from the measured one, and a soft crystal's coefficients, or those whose electrons' and atoms' parts largely cancel, can be much further off."}, "notes": ["The coefficients are the independent ones of one domain, in Voigt's notation, with x along a and y in the plane of a and b. e is for a held strain, and d for a free crystal. Both change sign in the inverted crystal.", "The remaining notes are on the crystal's structure and ground state.", "The gap in r²SCAN is typically 20 to 30% too narrow, by our tests."], "caution": "Some of these results are doubtful; see the notes after them.", "values": {"largest_longitudinal_e_C_per_m2": 0.34, "largest_longitudinal_d_pC_per_N": 5.6, "largest_shear_d_pC_per_N": 4.6, "size_of_hydrostatic_d_pC_per_N": 7.0, "largest_longitudinal_g_mV_m_per_N": 123, "largest_thickness_coupling_k2_percent": null, "largest_shear_thickness_coupling_k2_percent": null, "largest_clamped_film_e31f_C_per_m2": 0.21, "largest_harvesting_figure_GPa": 1.0, "e_C_per_m2": {"e15": 0.06, "e24": 0.03, "e31": -0.05, "e32": 0.21, "e33": 0.34}, "d_pC_per_N": {"d15": 0.7, "d24": 1.9, "d31": -0.6, "d32": 2.0, "d33": 5.6}, "elastic_constants_GPa": {"C11": 201, "C12": 3.4, "C13": 11.3, "C22": 86.1, "C23": 7.1, "C33": 59.7, "C44": 13.5, "C55": 97.1, "C66": 12.8}}, "structure": {"cell": {"a": 10.018, "b": 8.666, "c": 8.096}, "sites": [["Sr", "4a", 0, 0.2417, 0], ["B", "4a", 0, 0.1744, 0.3833], ["B", "8b", 0.1349, 0.3559, 0.5792], ["B", "8b", 0.2339, 0.2338, 0.3262], ["O", "4a", 0, 0.3082, 0.5037], ["O", "8b", 0.1145, 0.1765, 0.2761], ["O", "8b", 0.1493, 0.2881, 0.7417], ["O", "8b", 0.243, 0.3136, 0.471], ["F", "4a", 0, 0.0384, 0.481], ["F", "8b", 0.1316, 0.4806, 0.0928]], "relaxed_in": "r²SCAN", "starting_structure": "a calculated one from the Open Quantum Materials Database"}, "ground_state": {"method": "r²SCAN", "program": "dft", "energy_above_hull_meV_per_atom": 0, "magnetic_order": "none"}, "notes_on_the_results": {"notes": ["The longitudinal e is largest in size along c, at +0.34 C/m². Of that, −0.25 comes from the electrons with the atoms held, and +0.59 from the atoms' shifts.", "The coupling k² of a plate's longitudinal thickness vibration is too unsure to count as a result, since a strain or a vibration is so soft that a small error in its stiffness would change it by more than a quarter. A shear thickness vibration's k² is too unsure to count as a result, since a small error in the forces would change it by more than a quarter.", "In a film that its substrate holds in the plane, the transverse coefficient e₃₁,f, which is the charge on its faces for a stretch in the plane, is up to 0.21 C/m² in size, with the film's normal along (x, y, z) = (0.70, 0.00, 0.71). With that normal, e₃₁,f is +0.21 C/m² for a stretch along (x, y, z) = (0.71, 0.00, −0.70), against +0.13 for one across that. Of the +0.21, −0.28 comes from the electrons with the atoms held, and +0.49 from the atoms' shifts. The harvesting figure e₃₁,f²/ε is up to 1.0 GPa, with the normal along (x, y, z) = (0.70, 0.00, 0.71), where the film's relative permittivity is 5.1.", "In size, the largest longitudinal d is 5.6 pC/N, along c. The largest voltage coefficient g of a plate with electrodes on its faces, which is d over the free crystal's permittivity, both along its normal, is 123 mV m/N, along c. The largest shear coefficient of any cut is 4.6 pC/N in size, with the field along (x, y, z) = (0.59, 0.00, 0.80), and the shear in a plane that contains the field. The hydrostatic coefficient, which is the polarisation that an equal pressure on all sides gives, is 7.0 pC/N in size. For a field along the polar axis, in whichever sense gives the larger result, the least of the three principal strain coefficients is −0.6 pC/N. That is no further from zero than its error of 0.8 pC/N, so its sign isn't settled.", "Those oversensitive figures came out as follows: the longitudinal k² 4.3% and the shear k² 3.6%.", "The remaining notes are on the crystal's structure and ground state.", "The crystal's relaxation moved far from the starting structure."]}, "run_times": {"this_property": ["r²SCAN DFPT Γ-point phonons, permittivity and Born charges with their ground state (32 atoms, 32 k-points, further k-points of its own for the field's response): 86 s on 16 vCPUs (AMD EPYC).", "r²SCAN single point with Berry-phase polarisation (32 atoms, 48 k-points): 23 s on 4 vCPUs (AMD EPYC).", "r²SCAN single point with Berry-phase polarisation, 6 runs (32 atoms, 48 k-points): 9 to 11 s each on 16 vCPUs (AMD EPYC), summing to 58 s.", "Together these used 40 vCPU-minutes."]}}